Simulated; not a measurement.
{"formula": "Rb2BaUSe4", "space_group": "P2/m", "property": "refractive index and optical absorption", "method": {"name": "r²SCAN+rVV10 by independent particles, moved to HSE06's gap, without excitons, local fields, phonons or spin–orbit coupling", "program": "dft", "known_error": "We have no test on magnets, and in our tests on 54 other crystals with direct gaps over 1.2 eV, it missed the refractive index measured below the gap by 3% on average."}, "notes": ["Spin–orbit coupling, which is left out, splits a partly filled f shell, and may change the gap and this spectrum markedly.", "The onsets share the error of HSE06's gap. We have no test on such magnets, and in our tests on four magnetic dioxides of actinides HSE06 missed the measured gap by 0.3 eV on average.", "Coordinates of k are in the reciprocal axes of the conventional cell.", "The remaining notes are on the crystal's structure and ground state.", "A partly filled 5f shell has several states in r²SCAN, and a calculation can end in one that is up to 0.1 eV per atom above the lowest, with another gap and another ranking of the magnetic orders.", "The ground state's moments on uranium are the spins alone, without the orbital moments that spin–orbit coupling brings. The real moments on uranium, and their order, may be quite different, or they may vanish.", "r²SCAN puts the filled 5f levels of uranium too high and the empty ones too low, so the real gap may be much wider than r²SCAN's.", "r²SCAN+rVV10 can choose the wrong magnetic order, or give one to a crystal that really has none."], "caution": "Some of these results are doubtful; see the notes after them.", "structure": {"cell": {"a": 7.884, "b": 4.452, "c": 8.247, "beta": 108}, "sites": [["Rb", "1a", 0, 0, 0], ["Rb", "1e", 0.5, 0.5, 0], ["Ba", "1f", 0, 0.5, 0.5], ["U", "1g", 0.5, 0, 0.5], ["Se", "2m", 0.2759, 0, 0.706], ["Se", "2n", 0.2926, 0.5, 0.3002]], "relaxed_in": "r²SCAN+rVV10", "starting_structure": "a calculated one from the Alexandria database"}, "values": {"refractive_index_at_long_wavelengths": 2.1, "electronic_permittivity": 4.41, "refractive_index_at_589_nm": 2.2, "refractive_index_at_589_nm_by_polarisation": {"at 32° from c": 2.08, "at 14° from a": 2.26, "along b": 2.26}, "birefringence_at_long_wavelengths": 0.14, "birefringence_at_589_nm": 0.185, "abbe_number": null, "onset_of_direct_absorption_at_1_per_μm_eV": 2.64, "onset_above_band_gap_eV": 0.4, "onset_of_direct_absorption_at_10_per_μm_eV": 3.38, "direct_absorption_at_589_nm_per_μm": 0, "efficiency_of_an_ideal_solar_cell_0.5_μm_thick_by_direct_absorption_percent": 7.2}, "ground_state": {"method": "r²SCAN+rVV10", "program": "dft", "energy_above_hull_meV_per_atom": 11, "magnetic_order": "ferromagnetic", "kind_of_order_is_decided_in_this_method": false}, "notes_on_the_results": {"notes": ["Every transition is moved up by 1.74 eV, which makes the least direct gap 2.52 eV, as in HSE06. The band gap in HSE06 is 2.24 eV, and without phonons nothing is absorbed between the two.", "The transition across r²SCAN+rVV10's least direct gap, at the zone-boundary point k = (0.5, 0, −0.5), is forbidden or nearly so: its Kane energy 2|p|²/m is under 0.01 eV. The first transition at that point whose mean Kane energy is 1 eV or more lies 2.81 eV higher.", "Some polarisation reaches 1 per μm at 2.61 eV, and at 2.92 eV all of them do, a spread of 0.31 eV. The first polarisation lies along b and the last nearly perpendicular to the ab plane, 90° apart. In between, the strongest absorption falls back to 1.4 per μm, at 2.84 eV.", "Up to 10 eV, the mean ε₂, smoothed by 0.1 eV, has peaks of 1.5 at 3.4 eV, 5.1 at 6.2 eV and 6.1 at 8.8 eV.", "The mean index rises by 0.1154 from 656 to 486 nm, for an Abbe number of 10.4, which doesn't count, since the crystal absorbs at or near those wavelengths.", "Sunlight (AM1.5G) offers 9.9 mA/cm² above the band gap of 2.24 eV, of which a film 500 nm thick on a mirror, with no reflection at its front, absorbs 4.1 by direct transitions. With only the radiative loss of a perfect absorber with that gap, a film's efficiency would be 7.2%. That is as uncertain as the absorption near the edge.", "The shift exceeds the gap that it corrects, so the strength of the absorption near the edge is uncertain. Where that absorption is strong, the index is uncertain too, even at long wavelengths. In a magnet one shift for all transitions is crude, and those within an ion's own shell, which colour many such crystals, are missing. With uranium, spin–orbit coupling could lower the edge by anything from almost nothing to about 1.2 eV, and no value from this spectrum is corrected for that. If p, d or f levels of uranium form a band edge, spin–orbit coupling mixes them, which can brighten a weak or forbidden transition, though not one that parity forbids, and can shrink the spread between polarisations. r²SCAN+rVV10 misplaces the f levels of uranium, so the transitions from or to them are unreliable.", "The remaining notes are on the crystal's structure and ground state.", "The magnetic order is undecided, since the lowest states are too close to rank with confidence."]}, "run_times": {"this_property": ["HSE06 single point with band energies, 2 runs (8 atoms, 45 k-points, bands at 7 k-points, spin-polarised): 10 to 12 min each on 16 vCPUs (Intel Xeon).", "PBEsol+U single point, 2 runs (8 atoms, 12 k-points, spin-polarised): 9 to 22 s each on 4 vCPUs (Intel Xeon).", "PBEsol+U search for the lowest filling of the orbitals (8 atoms, 12 k-points, spin-polarised, light settings): 88 s on 4 vCPUs (Intel Xeon).", "r²SCAN+rVV10 single point with independent-particle optics, 2 runs (8 atoms, 140 k-points, spin-polarised): 3.9 min (1 k-point for the optics, 31 empty bands) and 7.9 min (65 empty bands, k·p interpolation between the k-points) on 16 vCPUs (Intel Xeon).", "Together these used 9.1 vCPU-hours."]}}